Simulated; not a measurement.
{"formula": "PbBiO2Br", "space_group": "Cmcm", "property": "electric field gradients and quadrupole couplings", "method": {"name": "r²SCAN", "program": "dft", "known_error": "In our tests on 74 crystals, 83 quadrupole couplings of various elements lay typically 10% from the measured ones, and within 25% four times in five, though small ones can be far off."}, "notes": ["The gradients are for atoms at rest. Vzz is the tensor's principal value of largest size. A coupling is the size of eQVzz/h, for the isotope's tabulated quadrupole moment Q (Stone, IAEA, INDC(NDS)-0833, 2021, and for Bi arXiv:2503.19488). The gradients are calculated with harder PAW data than usual, which can change the gradients at elements other than Bi by about a tenth.", "Spin–orbit coupling is left out, which can move the gradients at and beside Pb and Bi. In our tests it moved some heavy elements' by next to nothing, and Bi's in Bi₂Se₃ by over half.", "The remaining notes are on the crystal's structure and ground state.", "With spin–orbit coupling a gap in r²SCAN is usually too narrow, so it needn't be nearer the real one than the gap without."], "caution": "Some of these results are doubtful; see the notes after them.", "structure": {"cell": {"a": 5.714, "b": 12.952, "c": 5.648}, "sites": [["Pb", "4c", 0, 0.1013, 0.25], ["Bi", "4c", 0, 0.4158, 0.25], ["O", "8e", 0.2646, 0, 0], ["Br", "4c", 0, 0.7545, 0.25]], "relaxed_in": "r²SCAN", "starting_structure": "a calculated one from the Open Quantum Materials Database"}, "values": {"sites": {"Pb": {"Vzz_1e21_V_per_m2": -8.03, "asymmetry": 0.44}, "Bi": {"Vzz_1e21_V_per_m2": -32.4, "asymmetry": 0.24, "Vzz_axis": "along b", "isotope": "209Bi", "quadrupole_coupling_size_MHz": 330, "highest_NQR_line_MHz": 54.8}, "O": {"Vzz_1e21_V_per_m2": -3.26, "asymmetry": 0.93, "isotope": "17O", "quadrupole_coupling_size_MHz": 2.02, "highest_NQR_line_MHz": 0.54}, "Br": {"Vzz_1e21_V_per_m2": 2.73, "asymmetry": 0.01, "isotope": "79Br", "quadrupole_coupling_size_MHz": 20.3, "highest_NQR_line_MHz": 10.2}}}, "ground_state": {"method": "r²SCAN", "program": "dft", "energy_above_hull_meV_per_atom": 0, "magnetic_order": "none"}, "notes_on_the_results": {"notes": ["By Löwdin's projections, Bi's p orbital along the axis of Vzz holds 0.70 electrons, and the two across it 0.53 each on average. These counts move charge from anions to cations, so they compare only between sites with like neighbours, and to about 0.03 electron. In our tests an imbalance of under 0.2 electron followed the gradient poorly.", "Where the asymmetry is near 1, Vzz's sign and axis say little.", "The remaining notes are on the crystal's structure and ground state.", "Without spin–orbit coupling, a wide gap in r²SCAN of an oxide of Bi is typically within about 10% of the measured edge of absorption."]}, "run_times": {"this_property": ["r²SCAN single point with electric field gradients (10 atoms, 200 k-points, 800 eV cutoff): 37 s on 4 vCPUs (Intel Xeon).", "r²SCAN single point (10 atoms, 200 k-points): 18 s on 4 vCPUs (Intel Xeon).", "Together these used 3.7 vCPU-minutes."]}}